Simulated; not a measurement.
{"formula": "Y2Rh7P4", "space_group": "Pmn2_1", "property": "relaxed structure and formation energy", "method": {"name": "r²SCAN", "program": "dft", "known_error": "On compounds other than oxides and halides in our tests, it missed measured formation enthalpies by 0.06 eV per atom and volumes by 1.6% on average. Its competing phases and elements may have used any of our builds. Put on one zero, their energies agreed within 0.13 meV per atom in nine of ten, but about one magnetic run in fifty ended in another state."}, "notes": ["A learned potential took the relaxation's first steps, and DFT finished it. No distortion of lower symmetry was looked for, except any that an order of spins or orbitals brings, so the crystal may be unstable against one.", "The hull is built from a list of measured and predicted phases of these elements, in the same method. Most of those were relaxed by a learned potential and then loosely by DFT, which in a few left the potential's cell as it was.", "In our tests the cohesive energies of 22 transition metals missed by 0.4 eV per atom on average, and a compound carries its elements' errors in proportion.", "The states at the Fermi level are averaged over about 0.1 eV.", "A label such as Y1 counts that element's sites, in the structure's order.", "The formation energy is relative to hcp Y (ferromagnetic in r²SCAN, unlike the real metal; the moments lower that metal by about 40 meV per Y atom), fcc Rh and black P (measured enthalpies usually start from red P or else from white P, which lies higher).", "Our list of phases has no other structure of this formula, so none was compared."], "structure": {"cell": {"a": 3.909, "b": 9.566, "c": 10.689}, "sites": [["Y", "2a", 0, 0.0579, 0], ["Y", "2a", 0, 0.4496, 0.2167], ["Rh", "2a", 0, 0.0557, 0.6935], ["Rh", "2a", 0, 0.0968, 0.3048], ["Rh", "2a", 0, 0.3143, 0.7955], ["Rh", "2a", 0, 0.4145, 0.5191], ["Rh", "2a", 0, 0.7003, 0.4874], ["Rh", "2a", 0, 0.7168, 0.8739], ["Rh", "2a", 0, 0.7584, 0.1226], ["P", "2a", 0, 0.1793, 0.505], ["P", "2a", 0, 0.478, 0.9423], ["P", "2a", 0, 0.8116, 0.6769], ["P", "2a", 0, 0.8497, 0.3157]], "relaxed_in": "r²SCAN", "before_relaxation": {"source": "a guess, made by putting other elements into another crystal's structure, and relaxing or resizing it with learned potentials", "space_group": "Pmn2_1", "cell": {"a": 3.89, "b": 9.562, "c": 10.753}, "sites": [["Y", "2a", 0, 0.0572, 0], ["Y", "2a", 0, 0.4418, 0.2115], ["Rh", "2a", 0, 0.0536, 0.6921], ["Rh", "2a", 0, 0.0972, 0.3033], ["Rh", "2a", 0, 0.3108, 0.7999], ["Rh", "2a", 0, 0.4178, 0.5212], ["Rh", "2a", 0, 0.7018, 0.4906], ["Rh", "2a", 0, 0.7207, 0.8752], ["Rh", "2a", 0, 0.7586, 0.1237], ["P", "2a", 0, 0.1812, 0.5059], ["P", "2a", 0, 0.483, 0.9383], ["P", "2a", 0, 0.8101, 0.6787], ["P", "2a", 0, 0.8481, 0.3169]]}}, "values": {"formation_energy_eV_per_atom": -1.106, "energy_above_hull_meV_per_atom": 1, "cohesive_energy_eV_per_atom": 5.71, "band_gap_eV": 0.0, "states_at_fermi_level_per_eV_per_atom": 0.49, "unenhanced_sommerfeld_coefficient_mJ_per_K2_per_mol_of_atoms": 1.14, "density_g_per_cm3": 8.49, "volume_Å3_per_atom": 15.37, "magnetic_order": "none", "dimensions_of_bonding": 3, "is_polar": true, "nearest_neighbours_Å": {"Rh–P": 2.22, "Y–P": 2.91}, "neighbours": {"Y1": "6 P (2 at 2.91 and 4 at 2.99 Å) and 10 Rh at 3.03 to 3.29 Å [YP₆ trigonal prism]", "Y2": "5 P (1 at 2.95, 2 at 3.18 and 2 at 3.20 Å) and 11 Rh at 3.03 to 3.50 Å", "Rh1": "4 P (2 at 2.34 and 2 at 2.52 Å), 5 Rh (1 at 2.70, 2 at 2.71 and 2 at 2.75 Å) and 3 Y (2 at 3.05 and 1 at 3.28 Å) [RhP₄ tetrahedron, angles 102 to 116°]", "Rh2": "4 P (1 at 2.28, 1 at 2.37 and 2 at 2.54 Å), 4 Rh (2 at 2.71 and 2 at 2.75 Å) and 4 Y (2 at 3.22, 1 at 3.28 and 1 at 3.50 Å) [RhP₄ tetrahedron, uneven bonds, angles 101 to 113°]", "Rh3": "3 P (1 at 2.22 and 2 at 2.52 Å), 6 Rh at 2.70 to 3.11 Å and 3 Y (2 at 3.10 and 1 at 3.29 Å) [1 more P at 3.36 Å]", "Rh4": "3 P (1 at 2.26 and 2 at 2.36 Å), 6 Rh (1 at 2.75, 4 at 2.79 and 1 at 3.11 Å) and 3 Y (2 at 3.16 and 1 at 3.25 Å)", "Rh5": "4 P (1 at 2.29, 1 at 2.33 and 2 at 2.64 Å, the nearest two 114° apart), 3 Rh (1 at 2.75 and 2 at 2.84 Å) and 4 Y (2 at 3.03 and 2 at 3.45 Å) [RhP₄ tetrahedron, uneven bonds, angles 96 to 118°]", "Rh6": "4 P (1 at 2.29, 1 at 2.40 and 2 at 2.60 Å), 5 Rh (1 at 2.69, 2 at 2.75 and 2 at 2.79 Å) and 2 Y at 3.03 Å [RhP₄ tetrahedron, uneven bonds, angles 97 to 131°]", "Rh7": "3 P (1 at 2.24 and 2 at 2.40 Å), 7 Rh at 2.69 to 2.79 Å and 2 Y at 3.12 and 3.15 Å", "P1 and P4": "7 Rh at 2.24 to 2.60 Å and 2 Y at 2.91 to 2.99 Å", "P2": "6 Rh at 2.22 to 2.64 Å and 3 Y (1 at 2.95 and 2 at 3.18 Å)", "P3": "5 Rh (2 at 2.29, 1 at 2.34 and 2 at 2.54 Å) and 4 Y (2 at 2.99 and 2 at 3.20 Å)"}, "shortest_distances_of_other_pairs_Å": {"Y–Y": 3.91}, "lowest_mixture_of_other_formulas": [{"formula": "Y6Rh20P13", "space_group": "P-3", "share_of_atoms": 0.833, "formation_energy_eV_per_atom": -1.153, "structure_is_by_analogy": true}, {"formula": "Y2Rh6P", "space_group": "Fm-3m", "share_of_atoms": 0.115, "formation_energy_eV_per_atom": -0.886, "structure_is_from": "Alexandria"}, {"formula": "Rh2P", "space_group": "Fm-3m", "share_of_atoms": 0.051, "formation_energy_eV_per_atom": -0.844, "structure_is_from": "the Materials Project"}], "energy_above_that_mixture_meV_per_atom": 1}, "notes_on_the_results": {"notes": ["Through its 6 P, Y1 shares faces with 2 Y, edges with 1 Y and 11 Rh, and corners with 2 Y (Y–P–Y 144°) and 16 Rh. Through its 5 P, Y2 shares edges with 3 Y and 7 Rh, and corners with 6 Y (Y–P–Y 141 to 144°) and 14 Rh. Through its 3 to 4 P, each Rh shares edges with 1 to 5 Y and 3 to 5 Rh, and corners with 2 to 6 Y and 10 to 14 Rh (Rh–P–Rh 71 to 146°).", "The relaxed crystal is itself among the listed phases, one built by analogy with a form of Ce₂Ni₇P₄.", "No lower state came from starting with parallel spins."]}, "run_times": {"relaxation_and_ground_state": ["The learned potential PET-MAD, first guess at the structure, which DFT may not use (26 atoms): 20 s on 4 vCPUs (Intel Xeon).", "r²SCAN single point, 2 runs (26 atoms): 43 s (84 k-points, light settings) and 55 s (24 k-points, spin-polarised) on 4 vCPUs (Intel Xeon).", "r²SCAN single point, 3 runs (26 atoms): from 37 s (84 k-points, spin-polarised, light settings) to 70 s (240 k-points) on 16 vCPUs (Intel Xeon), summing to 2.7 min.", "r²SCAN relaxation (26 atoms, 96 k-points, 7 steps): 48 s on 16 vCPUs (Intel Xeon).", "r²SCAN single point with band energies (26 atoms, 126 k-points, bands at 132 k-points): 1.9 min on 16 vCPUs (Intel Xeon).", "Together these used 95 vCPU-minutes."]}}